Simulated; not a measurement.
{"formula": "AuRhF5", "space_group": "C2/c", "property": "a calculation that gave no result", "of": {"calculation": "magnetocrystalline anisotropy", "settings": {"functional": "r2SCAN", "self-consistent": false}}, "method": {"name": "magnetocrystalline anisotropy, for the crystal as relaxed in r²SCAN", "program": "dft"}, "notes": ["The remaining notes are on the crystal's structure and ground state.", "r²SCAN can choose the wrong magnetic order, or give one to a crystal that really has none."], "caution": "The crystal's structure or ground state is in some doubt; see the notes after the results.", "structure": {"cell": {"a": 6.219, "b": 9.477, "c": 7.318, "beta": 102.2}, "sites": [["Au", "4e", 0, 0.3619, 0.25], ["Rh", "4a", 0, 0, 0], ["F", "4e", 0, 0.9194, 0.25], ["F", "8f", 0.0684, 0.1958, 0.4469], ["F", "8f", 0.1781, 0.4729, 0.9227]], "relaxed_in": "r²SCAN", "starting_structure": "a calculated one from the Alexandria database"}, "ground_state": {"method": "r²SCAN", "program": "dft", "energy_above_hull_meV_per_atom": 99, "magnetic_order": "ferromagnetic"}, "notes_on_the_results": {"notes": ["The anisotropy is not settled, since second variation couldn't be solved, and self-consistent runs alone aren't made for an order of so low a symmetry. The finest k-mesh has 81 points, with a smearing of 0.05 eV.", "The remaining notes are on the crystal's structure and ground state.", "Without a U, the gap in r²SCAN of a compound with moments on an open d shell can be several times too narrow."]}, "run_times": {"this_calculation": ["r²SCAN single point with force-theorem magnetic anisotropy, stopped by an error (14 atoms, 81 k-points, spin-polarised): 33 s on 16 vCPUs (AMD EPYC).", "r²SCAN single point (14 atoms, 81 k-points, spin-polarised): 44 s on 4 vCPUs (AMD EPYC).", "pymatgen, Ewald sums of magnetic dipoles: 1 s on 4 vCPUs (AMD EPYC).", "Together these used 12 vCPU-minutes."]}}